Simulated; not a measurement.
{"formula": "BaAg2SiSe2S2", "space_group": "C2", "property": "electronic permittivity and Born charges", "method": {"name": "HSE06 perturbation theory, with the ions held, on the structure from r²SCAN+rVV10", "program": "dft", "known_error": "In our tests of HSE06 on 19 crystals without moments, the electronic permittivity was typically 2% from the measured one, and at worst 35% too low."}, "notes": ["The indices and the reflectance, at normal incidence, hold well below the gap and above the vibrations, and the polarisability is by Clausius and Mossotti's relation. A single permittivity is a mean over directions, and the single index and the reflectance follow from the mean electronic permittivity. The principal indices are listed lowest first, and the birefringence is their spread.", "Tensors have x along a and y in the plane of a and b, and a Born tensor is that of the atom at its site's listed position, with a row for each direction of the field.", "The structure's stability wasn't tested in HSE06.", "The remaining notes are on the crystal's structure and ground state.", "r²SCAN+rVV10 puts Cu's and Ag's filled d levels too high, so such a compound's gap is typically 0.6 to 1.1 eV too narrow, and can close."], "caution": "Some of these results are doubtful; see the notes after them.", "structure": {"cell": {"a": 10.512, "b": 7.022, "c": 6.848, "beta": 129.98}, "sites": [["Ag", "4c", 0.1968, 0, 0.2116], ["Ba", "2a", 0, 0.4939, 0], ["Si", "2b", 0, 0.017, 0.5], ["Se", "4c", 0.1518, 0.817, 0.8416], ["S", "4c", 0.1547, 0.1906, 0.4742]], "relaxed_in": "r²SCAN+rVV10", "starting_structure": "a calculated one from the Open Quantum Materials Database"}, "values": {"electronic_permittivity": 5.84, "refractive_index": 2.42, "principal_refractive_indices": [2.318, 2.437, 2.493], "birefringence": 0.175, "reflectance_below_the_gap": 0.172, "electronic_polarisability_Å3_per_formula_unit": 28.5, "electronic_permittivity_tensor": [[5.74, 0, -0.42], [0, 5.94, 0], [-0.42, 0, 5.85]], "born_charges_e": [{"site": "Ag", "mean": 1.11, "tensor": [[1.0, 0.07, -0.31], [0.21, 1.33, -0.09], [-0.34, -0.03, 1.0]]}, {"site": "Ba", "mean": 2.8, "tensor": [[2.87, 0, 0.27], [0, 2.91, 0], [0.25, 0, 2.62]]}, {"site": "Si", "mean": 2.77, "tensor": [[2.92, 0, -0.03], [0, 2.47, 0], [0.01, 0, 2.91]]}, {"site": "Se", "mean": -1.87, "tensor": [[-1.76, -0.12, 0.11], [-0.04, -1.93, 0.38], [0.07, 0.58, -1.92]]}, {"site": "S", "mean": -2.02, "tensor": [[-2.14, -0.74, 0.09], [-0.66, -2.08, 0.08], [0.13, 0.11, -1.84]]}]}, "ground_state": {"method": "r²SCAN+rVV10", "program": "dft", "energy_above_hull_meV_per_atom": 12, "magnetic_order": "none"}, "notes_on_the_results": {"notes": ["Those differ slightly, which adds to the error of any difference between the runs, and can by itself fail a check.", "The field's k-mesh was a little too coarse. So HSE06's response is corrected by two thirds of the change that r²SCAN shows from that mesh to a converged one, since HSE06's electronic permittivity changed by about that share in our tests. Uncorrected, the mean electronic permittivity is 5.76.", "Where the gap without exact exchange is narrow or closed, as it is here, HSE06's electronic permittivity can be far off."]}, "run_times": {"this_property": ["HSE06 single point (8 atoms, 45 k-points): 26 s on 16 vCPUs (Intel Xeon).", "HSE06 DFPT permittivity and Born charges with their ground state (8 atoms, 45 k-points): 12 min on 16 vCPUs (Intel Xeon).", "r²SCAN DFPT permittivity and Born charges with their ground state (8 atoms, 45 k-points): 51 s on 16 vCPUs (Intel Xeon).", "r²SCAN DFPT permittivity and Born charges with their ground state (8 atoms, 5×5×5 k-mesh, further k-points of its own for the field's response): 51 s on 16 vCPUs (Intel Xeon).", "Together these used 3.8 vCPU-hours."]}}